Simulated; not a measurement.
{"formula": "Co5NiPt4", "space_group": "Pmmm", "property": "plasma frequency and Fermi velocity", "method": {"name": "r²SCAN", "program": "The DFT code and BoltzTraP2 26.3.1", "known_error": "In our tests on 28 metals, its plasma frequencies missed the measured ones by 13% in the median and were mostly too high, most of all in the magnets Fe and FeSn, at 1.7 and 2.6 times the measured."}, "notes": ["BoltzTraP2 interpolated the bands from 298 irreducible k-points. The sums over the Fermi surface are at 300 K, without spin–orbit coupling. The plasma frequency is Drude's, unscreened. All electrons are taken to have one mean free path λ, which isn't calculated. Correlations that make electrons heavier are left out.", "These are the figures of the magnetic order that is given, and can change much with that order.", "The remaining notes are on the crystal's structure and ground state.", "r²SCAN puts the magnetic metals Cr, Fe and Co too low in energy beside many of their compounds, so one that has been made can seem unstable, most of all where that element is among its competing phases.", "r²SCAN can give a metal moments that are too large, or that the real one lacks, and can choose the wrong order."], "values": {"plasma_frequency_eV": 5.63, "rms_fermi_velocity_1e5_m_per_s": 4.98, "resistivity_times_mean_free_path_1e-16_ohm_m2": 9.9, "lowest_plasma_frequency_eV": 5.06, "highest_plasma_frequency_eV": 6.5, "resistivity_times_mean_free_path_along_best_axis_1e-16_ohm_m2": 6.61, "resistivity_times_mean_free_path_along_worst_axis_1e-16_ohm_m2": 15.6, "spin_polarisation_of_current_percent": 57}, "structure": {"cell": {"a": 2.652, "b": 3.683, "c": 13.17}, "sites": [["Co", "1a", 0, 0, 0], ["Co", "2q", 0, 0, 0.2039], ["Co", "2q", 0, 0, 0.4111], ["Ni", "1h", 0.5, 0.5, 0.5], ["Pt", "2t", 0.5, 0.5, 0.1028], ["Pt", "2t", 0.5, 0.5, 0.3085]], "relaxed_in": "r²SCAN", "starting_structure": "a calculated one from the Alexandria database"}, "ground_state": {"method": "r²SCAN", "program": "dft", "energy_above_hull_meV_per_atom": 29, "magnetic_order": "ferromagnetic"}, "notes_on_the_results": {"notes": ["The plasma frequency is 6.50 eV along a, 5.20 along b and 5.06 along c, with a root mean square of 5.63.", "The resistivity times λ is 6.61 × 10⁻¹⁶ Ω m² along a, 11.4 along b and 15.6 along c, with a harmonic mean of 9.90.", "The mean plasma frequency is 4.99 eV for the majority spin and 2.60 eV for the minority spin, which add in squares. In these sums the two spins have 0.16 and 0.47 states per eV and atom, with root-mean-square velocities of 8.86 and 2.66 × 10⁵ m/s. With one relaxation time, the current's spin polarisation is 57%, in favour of the majority spin."]}, "run_times": {"this_property": ["r²SCAN single point with band energies, 3 runs (10 atoms, 720 k-points, spin-polarised): from 26 s (bands at 120 k-points) to 41 s (bands at 320 k-points) on 16 vCPUs (AMD EPYC), summing to 96 s.", "BoltzTraP2, band interpolation and Boltzmann transport, 2 runs (10 atoms, 31 bands): 81 s (298 irreducible k-points) and 95 s (120 irreducible k-points) on 4 vCPUs (AMD EPYC).", "Together these used 37 vCPU-minutes."]}}